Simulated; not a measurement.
{"material": "HfO2 with uncompensated vacancies on 1.56% of the O sites, as a (001) film at 0% biaxial strain", "series": ["HfO2 with n uncompensated anion vacancies, in a cell of 32 formula units, as a (001) film at 0% strain: the number n changes", "Fluorite oxides with 1 uncompensated anion vacancy, in a cell of 32 formula units, as a (001) film at 0% strain: the host changes", "HfO2 with 1 uncompensated anion vacancy, in a cell of 32 formula units, as a (001) film: the strain changes"], "method": "Plane-wave PAW DFT in our DFT code, with static nuclei, in a neutral periodic cell of 32 formula units, Hf32O63. Structures were searched with the learned potential PET-MAD, which also proposed the steps, and relaxed on r²SCAN+rVV10's forces at the k-point (¼, ¼, ¼). Values in r²SCAN, PBEsol and LDA are each relaxed again in that functional, on its own lattice, and HSE06's are single points on the r²SCAN+rVV10 structures. Energies, gaps and charges are taken on four k-points that include Γ, after a search for lower electronic states, which also tries spin in the main method, and in the others if the gap is narrow. A gap is between the last filled and the first empty level there, a defect's included. The smooth cutoff is centred at 570 eV, or 510 eV in HSE06. The film is a bulk cell with no surfaces, whose plane is held at this strain from the same composition's stress-free polar phase (positive is tensile). It can stretch and shear out of that plane. The polar phase's long axis is a, its polar and spacer layers alternate along b, and its polar axis is c. Space groups are those of the pure oxides. Each phase was tested for a plateau by relaxing its atoms further, towards 0.001 eV/Å, and then its cell if they moved, and any fall of over 0.5 meV per formula unit was kept. Coordinations are Hoppe's effective ones, with their weighted bond lengths. Uncompensated vacancies were put in one at a time, and r²SCAN+rVV10 tried each on every distinct site of each stress-free phase. The search for the tetragonal phase leans against forms in which Hf and Zr lose their eighth bond, and of two searches for a sevenfold phase, one that keeps it whole is preferred to one that half collapses. Each rival phase is clamped to the same plane, in the lowest of the orientations that fit it best. The polar phase has the film's named orientation, and is listed again in its own lowest one, which is the fair match for its rivals. Lattices are in the first one's axes. The orientations that are tried follow the pure phase's shape and symmetry, so with dopants or vacancies an untried one can lie lower. The other methods keep the main one's orientations, which needn't be their lowest, as the functionals differ in how far they favour a denser one. A phase that wasn't found may last in an orientation that fits less well. Two cells' levels are lined up by the mean electrostatic potential at their O atoms. There is no vibrational, surface or interface energy.", "known_errors": ["The checks against measurements give mean differences, for r²SCAN+rVV10 unless another method is named. Our marks were set beforehand. A value's is in brackets, and changes between compositions or stresses have to be within 50% of their size, with 80% going the right way.", "The polar phase's lattice constants, against measured ones of HfO2 with Ce, Y or Zr and of ZrO2: 0.6% off on 16 values (mark 1%). This met our marks.", "The HSE06 gap, against a film of Hf0.5Zr0.5O2: 6% too high on 1 value (mark 10%). This met our marks.", "The tetragonal phase's energy over the monoclinic's at 0 K, against the heats of that change in hot HfO2 and ZrO2: 28% too high on 2 values (mark 30%); the change is 98% off. This missed our marks.", "Whether the dopants with which one lab found a high remanent polarisation (Y, La, Sr, Ba, Nd, Sm and Er) favour polar over monoclinic HfO2, at 6.25%, more than those with a low one (Al, Ga, In, Mg, Co and Ni): 42 of 42 pairs go the right way. This met our marks. The order within either group wasn't tested.", "Which way HfO2's phases move with more Y, Sr, Ba, Mg or Ce, against experiment: 5 of 6 go the right way. This met our marks. The wrong one is Mg's.", "Other dopants weren't checked, nor the effects of vacancies or strain.", "VASP's r²SCAN+rVV10 differs by 6% on 23 energies (of 36 meV per formula unit on average).", "In undoped crystals, on 33 energies (of 47 meV per formula unit on average), the differences from the RPA are 6% for r²SCAN+rVV10, 33% for r²SCAN, 13% for PBEsol, 35% for LDA and 50% for HSE06.", "A doped cell's stress-free phases are searched twice, the second time harder. So a lower form may remain.", "Another quasi-random arrangement of the dopants changed 84 energies between phases by 24% on average, and 28 meV per formula unit at most."], "energy_over_the_polar_phase_meV_per_formula_unit": {"monoclinic (P2₁/c)": {"r²SCAN+rVV10": -33.7, "r²SCAN": -48.3, "PBEsol": -49.4, "LDA": -39.4, "HSE06": -53.0, "methods_agree_on_the_sign": "yes"}, "antipolar orthorhombic (Pbca)": {"r²SCAN+rVV10": -19.4, "r²SCAN": -15.4, "PBEsol": -16.9, "LDA": -19.0, "HSE06": -12.3, "methods_agree_on_the_sign": "yes"}, "tetragonal (P4₂/nmc)": {"r²SCAN+rVV10": 82.5, "r²SCAN": 82.4, "PBEsol": 78.1, "LDA": 74.7, "HSE06": 77.6, "methods_agree_on_the_sign": "yes"}, "non-polar orthorhombic (Pbcn)": {"r²SCAN+rVV10": 99.2, "r²SCAN": 56.9, "PBEsol": 95.0, "HSE06": 24.6, "methods_agree_on_the_sign": "yes among these, but there is no value in LDA"}, "best-oriented polar": {"r²SCAN+rVV10": 0.0, "r²SCAN": 0.0, "PBEsol": 0.0, "LDA": 0.0, "HSE06": 0.0, "methods_agree_on_the_sign": "too close to tell"}}, "lowest_of_these": {"r²SCAN+rVV10": "monoclinic", "r²SCAN": "monoclinic", "PBEsol": "monoclinic", "LDA": "monoclinic", "HSE06": "monoclinic"}, "changes": {"from": "HfO2 with uncompensated vacancies on 1.56% of the O sites, stress-free", "the monoclinic (P2₁/c) phase's energy over that of the polar phase in the film's named orientation, in meV per formula unit": {"r²SCAN+rVV10": 4.9, "r²SCAN": 7.7, "PBEsol": 5.7, "LDA": 4.4, "HSE06": 10.6, "methods_agree_on_the_sign": "yes"}, "the antipolar orthorhombic (Pbca) phase's energy over that of the polar phase in the film's named orientation, in meV per formula unit": {"r²SCAN+rVV10": 0.7, "r²SCAN": 1.0, "PBEsol": 0.5, "LDA": 0.3, "HSE06": 1.6, "methods_agree_on_the_sign": "too close to tell"}, "the tetragonal (P4₂/nmc) phase's energy over that of the polar phase in the film's named orientation, in meV per formula unit": {"r²SCAN+rVV10": 4.8, "r²SCAN": 3.3, "PBEsol": 5.2, "LDA": 8.9, "HSE06": 4.1, "methods_agree_on_the_sign": "yes"}, "the non-polar orthorhombic (Pbcn) phase's energy over that of the polar phase in the film's named orientation, in meV per formula unit": {"r²SCAN+rVV10": 16.0, "r²SCAN": 17.9, "PBEsol": 14.5, "HSE06": 10.5, "methods_agree_on_the_sign": "yes among these, but there is no value in LDA"}, "the polar phase's gap, in eV": {"r²SCAN+rVV10": -0.01, "r²SCAN": 0.0, "PBEsol": -0.01, "LDA": 0.0, "HSE06": -0.01, "methods_agree_on_the_sign": "too close to tell"}, "the polar phase's last filled and first empty levels, in eV": {"HSE06": [0.0, 0.0]}}, "phases": {"polar orthorhombic (Pca2₁)": {"search": "PET-MAD relaxed 1 start, of which 1 kept this phase, and r²SCAN+rVV10 refined 2.", "r²SCAN+rVV10": {"a_b_c_A": [5.23, 5.017, 5.035], "volume_per_cation_site_A3": 33.02, "by_element": {"Hf": {"coordination": 6.7, "bond_A": 2.13, "bader_charge_e": 2.69}, "O": {"coordination": 3.4, "bond_A": 2.129, "bader_charge_e": -1.37}}, "mean_anion_shifts_from_fluorite_A": {"tetragonal_along_a": 0.356, "polar_along_c": 0.294, "antipolar_along_c": 0.293}, "mean_stress_in_the_plane_GPa": 0.0, "rms_shift_from_the_pure_phase_A": 0.04}, "r²SCAN": {"a_b_c_A": [5.244, 5.029, 5.051]}, "PBEsol": {"a_b_c_A": [5.227, 5.017, 5.033]}, "LDA": {"a_b_c_A": [5.181, 4.976, 4.987]}, "gap_eV": {"r²SCAN+rVV10": 2.09, "r²SCAN": 2.08, "PBEsol": 1.72, "LDA": 1.67, "HSE06": 2.75}, "lowest_sites_found": [{"what": "anion vacancy", "bonded_sites": ["Hf", "Hf", "Hf", "Hf"]}]}, "monoclinic (P2₁/c)": {"search": "PET-MAD relaxed 4 starts, of which 4 kept this phase, and r²SCAN+rVV10 refined 5.", "r²SCAN+rVV10": {"a_b_c_A": [5.23, 5.017, 5.233], "angles_deg": [98.7, 90.0, 90.0], "volume_per_cation_site_A3": 33.93, "by_element": {"Hf": {"coordination": 6.6, "bond_A": 2.123, "bader_charge_e": 2.68}, "O": {"coordination": 3.4, "bond_A": 2.124, "bader_charge_e": -1.36}}, "mean_stress_in_the_plane_GPa": -0.7}, "r²SCAN": {"a_b_c_A": [5.244, 5.029, 5.266], "angles_deg": [98.8, 90.0, 90.0]}, "PBEsol": {"a_b_c_A": [5.227, 5.017, 5.248], "angles_deg": [99.0, 90.0, 90.0]}, "LDA": {"a_b_c_A": [5.181, 4.976, 5.195], "angles_deg": [99.0, 90.0, 90.0]}, "gap_eV": {"r²SCAN+rVV10": 2.0, "r²SCAN": 1.97, "PBEsol": 1.54, "LDA": 1.46, "HSE06": 2.67}, "last_filled_and_first_empty_levels'_shifts_from_the_polar_phase_eV": {"HSE06": [-0.08, -0.16]}, "lowest_sites_found": [{"what": "anion vacancy", "bonded_sites": ["Hf", "Hf", "Hf", "Hf"]}]}, "antipolar orthorhombic (Pbca)": {"search": "PET-MAD relaxed 2 starts, of which 2 kept this phase, and r²SCAN+rVV10 refined 3.", "r²SCAN+rVV10": {"a_b_c_A": [5.23, 5.017, 4.993], "volume_per_cation_site_A3": 32.75, "by_element": {"Hf": {"coordination": 6.7, "bond_A": 2.131, "bader_charge_e": 2.69}, "O": {"coordination": 3.5, "bond_A": 2.13, "bader_charge_e": -1.37}}, "mean_stress_in_the_plane_GPa": -0.4}, "r²SCAN": {"a_b_c_A": [5.244, 5.029, 5.007]}, "PBEsol": {"a_b_c_A": [5.227, 5.017, 4.993]}, "LDA": {"a_b_c_A": [5.181, 4.976, 4.951]}, "gap_eV": {"r²SCAN+rVV10": 2.1, "r²SCAN": 2.08, "PBEsol": 1.68, "LDA": 1.61, "HSE06": 2.77}, "last_filled_and_first_empty_levels'_shifts_from_the_polar_phase_eV": {"HSE06": [-0.02, 0.0]}, "lowest_sites_found": [{"what": "anion vacancy", "bonded_sites": ["Hf", "Hf", "Hf", "Hf"]}]}, "tetragonal (P4₂/nmc)": {"search": "PET-MAD relaxed 1 start, of which 1 kept this phase, and r²SCAN+rVV10 refined 2.", "r²SCAN+rVV10": {"a_b_c_A": [5.23, 5.017, 5.042], "volume_per_cation_site_A3": 33.07, "by_element": {"Hf": {"coordination": 6.3, "bond_A": 2.132, "bader_charge_e": 2.7}, "O": {"coordination": 3.2, "bond_A": 2.132, "bader_charge_e": -1.37}}, "mean_stress_in_the_plane_GPa": 0.7, "rms_shift_from_the_pure_phase_A": 0.05, "share_of_Hf_and_Zr_with_eight_bonds_of_those_that_vacancies_allow": 1}, "r²SCAN": {"a_b_c_A": [5.244, 5.029, 5.056], "angles_deg": [90.0, 90.2, 90.0]}, "PBEsol": {"a_b_c_A": [5.227, 5.017, 5.04]}, "LDA": {"a_b_c_A": [5.181, 4.976, 4.994]}, "gap_eV": {"r²SCAN+rVV10": 1.99, "r²SCAN": 2.0, "PBEsol": 1.63, "LDA": 1.57, "HSE06": 2.65}, "last_filled_and_first_empty_levels'_shifts_from_the_polar_phase_eV": {"HSE06": [0.13, 0.03]}, "lowest_sites_found": [{"what": "anion vacancy", "bonded_sites": ["Hf", "Hf", "Hf", "Hf"]}]}, "non-polar orthorhombic (Pbcn)": {"search": "PET-MAD relaxed 3 starts, of which 1 kept this phase, and r²SCAN+rVV10 refined 2.", "r²SCAN+rVV10": {"a_b_c_A": [5.23, 5.017, 5.6], "angles_deg": [90.0, 89.9, 90.0], "volume_per_cation_site_A3": 36.73, "by_element": {"Hf": {"coordination": 5.8, "bond_A": 2.091, "bader_charge_e": 2.7}, "O": {"coordination": 2.9, "bond_A": 2.091, "bader_charge_e": -1.37}}, "mean_stress_in_the_plane_GPa": 4.8}, "r²SCAN": {"a_b_c_A": [5.244, 5.029, 5.628]}, "PBEsol": {"a_b_c_A": [5.227, 5.017, 5.606], "angles_deg": [90.0, 89.8, 90.0]}, "gap_eV": {"r²SCAN+rVV10": 2.11, "r²SCAN": 2.1, "PBEsol": 1.73, "HSE06": 2.79}, "last_filled_and_first_empty_levels'_shifts_from_the_polar_phase_eV": {"HSE06": [0.08, 0.11]}, "lowest_sites_found": [{"what": "anion vacancy", "bonded_sites": ["Hf", "Hf", "Hf"]}]}, "best-oriented polar": {"search": "PET-MAD relaxed 2 starts, of which 2 kept this phase, and r²SCAN+rVV10 refined 3.", "r²SCAN+rVV10": {"a_b_c_A": [5.23, 5.017, 5.035], "volume_per_cation_site_A3": 33.02, "by_element": {"Hf": {"coordination": 6.7, "bond_A": 2.13, "bader_charge_e": 2.69}, "O": {"coordination": 3.4, "bond_A": 2.129, "bader_charge_e": -1.37}}, "mean_stress_in_the_plane_GPa": 0.0}, "r²SCAN": {"a_b_c_A": [5.244, 5.029, 5.051]}, "PBEsol": {"a_b_c_A": [5.227, 5.017, 5.033]}, "LDA": {"a_b_c_A": [5.181, 4.976, 4.987]}, "gap_eV": {"r²SCAN+rVV10": 2.09, "r²SCAN": 2.08, "PBEsol": 1.72, "LDA": 1.67, "HSE06": 2.75}, "last_filled_and_first_empty_levels'_shifts_from_the_polar_phase_eV": {"HSE06": [0.0, 0.0]}}}, "r²SCAN+rVV10_structure_of_the_polar_phase": {"cell_A": [[10.46, 0.0, 0.0], [0.0, 10.034, 0.0], [-0.006, 0.009, 10.069]], "fractional_positions": {"Hf": "0.0183 0.0087 0.0018; 0.0172 0.0091 0.4983; 0.9821 0.2429 0.2509; 0.9831 0.2411 0.7504; 0.0165 0.5088 0.9992; 0.0163 0.5095 0.5009; 0.9840 0.7417 0.2497; 0.9839 0.7420 0.7506; 0.2350 0.0099 0.2460; 0.2338 0.0082 0.7499; 0.2639 0.2389 0.0018; 0.2669 0.2411 0.4989; 0.2338 0.5084 0.2502; 0.2336 0.5083 0.7501; 0.2667 0.7404 0.9996; 0.2661 0.7421 0.4996; 0.5166 0.0085 0.9999; 0.5158 0.0089 0.4999; 0.4836 0.2410 0.2502; 0.4830 0.2412 0.7510; 0.5160 0.5080 0.9997; 0.5160 0.5091 0.5004; 0.4833 0.7408 0.2497; 0.4841 0.7410 0.7500; 0.7339 0.0086 0.2506; 0.7339 0.0091 0.7500; 0.7667 0.2413 0.9997; 0.7659 0.2411 0.5005; 0.7332 0.5094 0.2503; 0.7337 0.5088 0.7502; 0.7667 0.7410 0.9998; 0.7663 0.7414 0.5003", "O": "0.1187 0.1458 0.3684; 0.1324 0.1462 0.6248; 0.1172 0.1472 0.8812; 0.0668 0.4085 0.1792; 0.1840 0.4114 0.4325; 0.0651 0.4115 0.6828; 0.1847 0.4110 0.9324; 0.1322 0.6454 0.1253; 0.1171 0.6452 0.3749; 0.1327 0.6458 0.6252; 0.1176 0.6448 0.8749; 0.0662 0.9140 0.1833; 0.1840 0.9120 0.4334; 0.0649 0.9124 0.6823; 0.1844 0.9095 0.9302; 0.3821 0.1042 0.1252; 0.3681 0.1045 0.3753; 0.3825 0.1047 0.6254; 0.3667 0.1039 0.8755; 0.3123 0.3352 0.1849; 0.4346 0.3389 0.4321; 0.3156 0.3388 0.6816; 0.4341 0.3368 0.9346; 0.3822 0.6027 0.1251; 0.3671 0.6046 0.3750; 0.3827 0.6051 0.6251; 0.3677 0.6040 0.8749; 0.3156 0.8373 0.1812; 0.4346 0.8385 0.4319; 0.3156 0.8393 0.6821; 0.4349 0.8381 0.9323; 0.6337 0.1447 0.1252; 0.6174 0.1456 0.3752; 0.6323 0.1456 0.6253; 0.6173 0.1451 0.8753; 0.5644 0.4114 0.1827; 0.6845 0.4117 0.4328; 0.5650 0.4114 0.6829; 0.6840 0.4109 0.9321; 0.6325 0.6454 0.1251; 0.6172 0.6456 0.3754; 0.6328 0.6453 0.6252; 0.6175 0.6451 0.8751; 0.5655 0.9113 0.1825; 0.6844 0.9115 0.4320; 0.5655 0.9112 0.6820; 0.6846 0.9112 0.9322; 0.8871 0.1073 0.1250; 0.8671 0.1048 0.3753; 0.8827 0.1045 0.6248; 0.8674 0.1045 0.8751; 0.8142 0.3395 0.1821; 0.9347 0.3388 0.4335; 0.8155 0.3384 0.6826; 0.9334 0.3396 0.9310; 0.8830 0.6045 0.1254; 0.8674 0.6053 0.3751; 0.8826 0.6050 0.6254; 0.8673 0.6045 0.8750; 0.8162 0.8397 0.1818; 0.9343 0.8393 0.4319; 0.8153 0.8386 0.6827; 0.9355 0.8372 0.9337"}}, "notes_on_the_results": {"doubts": ["In LDA, the Pbcn phase relaxed to a structure nearer to the monoclinic phase. It ended 0.08 Å rms from the pure monoclinic phase, with 0 atoms over 0.7 Å from its sites, and 13% of the way to the tetragonal phase."]}, "run_times": ["one phase's search with PET-MAD, and its r²SCAN+rVV10 relaxations in our DFT code, 5 runs (96 atoms): 79 to 106 s each on 4 vCPUs (AMD EPYC).", "r²SCAN+rVV10 single points in our DFT code with a vacancy on each distinct site, and relaxations with steps from PET-MAD, 5 runs (95 atoms): 185 to 441 s each on 4 vCPUs (AMD EPYC).", "tighter r²SCAN+rVV10 relaxations of the phases in our DFT code, 7 runs (95 atoms): 60 to 476 s each on 8 vCPUs (AMD EPYC, Intel Xeon).", "one phase's r²SCAN+rVV10 relaxations in our DFT code as a clamped film, with starts and steps from PET-MAD, 6 runs (95 atoms): 442 to 1,267 s each on 8 vCPUs (AMD EPYC, Intel Xeon).", "r²SCAN+rVV10 single points in our DFT code, with a search for lower electronic states and Bader charges (95 atoms): 6,779 s on 8 vCPUs (Intel Xeon).", "the phases, bands and saddle relaxed again in r²SCAN, in our DFT code, with steps from PET-MAD (95 atoms): 21,648 s on 8 vCPUs (AMD EPYC 9755).", "tighter r²SCAN relaxations of the phases in our DFT code (95 atoms): 346 s on 8 vCPUs (AMD EPYC 9755).", "r²SCAN single points in our DFT code, with a search for lower electronic states (95 atoms): 1,025 s on 8 vCPUs (AMD EPYC 9755).", "the phases, bands and saddle relaxed again in PBEsol, in our DFT code, with steps from PET-MAD (95 atoms): 5,818 s on 8 vCPUs (AMD EPYC).", "tighter PBEsol relaxations of the phases in our DFT code (95 atoms): 252 s on 8 vCPUs (AMD EPYC).", "PBEsol single points in our DFT code, with a search for lower electronic states (95 atoms): 506 s on 8 vCPUs (AMD EPYC).", "the phases, bands and saddle relaxed again in LDA, in our DFT code, with steps from PET-MAD (95 atoms): 3,037 s on 8 vCPUs (Intel Xeon).", "tighter LDA relaxations of the phases in our DFT code (95 atoms): 189 s on 8 vCPUs (AMD EPYC).", "LDA single points in our DFT code, with a search for lower electronic states (95 atoms): 154 s on 8 vCPUs (AMD EPYC).", "HSE06 single points in our DFT code, with a search for lower electronic states (95 atoms): 7,317 s on 16 vCPUs (Intel Xeon)."]}